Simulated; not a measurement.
{"formula": "MgZnNiF6", "space_group": "P-31c", "property": "Bader charges", "method": {"name": "r²SCAN+U (U = 2.4 eV on Ni), with Bader's analysis of the density", "program": "our DFT code", "known_error": "In our tests on over 100 crystals, our DFT code's and VASP's mean charges of an element differed by 0.01 e in the median, and by about 0.3 e at most, in perchlorates, where our DFT code's match a calculation with all the electrons."}, "notes": ["A Bader charge is not an oxidation state: in a salt it's usually smaller, and in an alloy it also counts how the atoms share the space.", "Our own script averages the atoms' charges, and gives any maximum of the density on a bond between two like atoms of a non-metal or metalloid to those atoms.", "The remaining notes are on the crystal's structure and ground state.", "In our tests on five chlorides and bromides, the gap in r²SCAN with a U was up to 1.5 eV too narrow. We have tested no fluoride, whose gap may be several eV too narrow.", "r²SCAN+U can choose the wrong magnetic order, or give one to a crystal that really has none."], "values": {"mean_charges_e": {"Mg": 1.79, "Zn": 1.51, "Ni": 1.53, "F": -0.81}, "mean_basin_volumes_Å3": {"Mg": 4.4, "Zn": 8.5, "Ni": 9.0, "F": 12.7}}, "structure": {"cell": {"a": 5.09, "c": 8.765}, "sites": [["Mg", "2c", "1/3", "2/3", 0.25], ["Zn", "2d", "2/3", "1/3", 0.25], ["Ni", "2b", 0, 0, 0], ["F", "12i", 0.0068, 0.3361, 0.1286]], "relaxed_in": "r²SCAN+U (U = 2.4 eV on Ni)", "starting_structure": "a calculated one from the Alexandria database"}, "ground_state": {"method": "r²SCAN+U", "program": "our DFT code", "energy_above_hull_meV_per_atom": 41, "magnetic_order": "antiferromagnetic"}, "run_times": {"this_property": ["Our DFT code, r²SCAN+U single point with Bader charges (18 atoms, 320 k-points, spin-polarised): 37 s on 16 vCPUs (AMD EPYC)."]}}